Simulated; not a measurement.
{"formula": "LaCuO3", "space_group": "R-3c", "property": "Raman spectrum", "method": {"name": "harmonic modes at Γ, from force constants by displacements in r²SCAN", "program": "The DFT code, with our own scripts for the modes and their symmetries", "known_error": "In our tests on 11 magnets with a gap, ten of them with a U, half of 62 measured Raman lines were met within 1.2%, and nine in ten within 3.8%."}, "notes": ["Scattering by magnons is left out.", "The remaining notes are on the crystal's structure and ground state.", "The measured crystal that matches it was made under high pressure, and may be only metastable at normal pressure.", "r²SCAN can choose the wrong magnetic order, or give one to a crystal that really has none."], "caution": "The crystal's structure or ground state is in some doubt; see the notes after the results.", "structure": {"cell": {"a": 5.495, "c": 13.176}, "sites": [["La", "6a", 0, 0, 0.25], ["Cu", "6b", 0, 0, 0], ["O", "18e", 0.4471, 0, 0.25]], "relaxed_in": "r²SCAN", "starting_structure": "a measured one from the Crystallography Open Database"}, "values": {"lines_allowed_by_symmetry": 5, "strongest_line_cm-1": null, "strongest_line_percent_of_area": null, "strongest_line_efficiency_1e-9_per_cm_per_sr": null, "total_efficiency_1e-9_per_cm_per_sr": null, "lines": [{"frequency_cm-1": 60, "symmetry": "Eg", "kinetic_energy_and_motion": "O 85%"}, {"frequency_cm-1": 160, "symmetry": "Eg", "kinetic_energy_and_motion": "La 85%"}, {"frequency_cm-1": 238, "symmetry": "A1g", "kinetic_energy_and_motion": "O 100%"}, {"frequency_cm-1": 402, "symmetry": "Eg", "kinetic_energy_and_motion": "O 100%"}, {"frequency_cm-1": 437, "symmetry": "Eg", "kinetic_energy_and_motion": "O 100%; stretches Cu–O"}], "optical_modes_by_where_symmetry_allows_them": {"Raman": "A1g + 4Eg", "infrared": "3A2u + 5Eu", "neither Raman nor infrared": "2A1u + 3A2g"}}, "ground_state": {"method": "r²SCAN", "program": "dft", "energy_above_hull_meV_per_atom": 0, "magnetic_order": "antiferromagnetic"}, "notes_on_the_results": {"notes": ["The lines' areas aren't calculated. The DFT code gives a magnet's only in a GGA, and in PBEsol without a U this one has no gap, or almost none.", "A separate calculation of its harmonic spectrum, by frozen waves, found no imaginary mode at its own wavevectors.", "The remaining notes are on the crystal's structure and ground state.", "Without a U, the gap in r²SCAN of a compound with moments on an open d shell can be several times too narrow."]}, "run_times": {"this_property": ["r²SCAN finite-difference Γ-point phonons with their ground state, 2 runs (10 atoms, spin-polarised): 4.5 min (6×6×6 k-mesh) and 9.7 min (9×9×9 k-mesh) on 16 vCPUs (AMD EPYC).", "PBEsol single point (10 atoms, 108 k-points, spin-polarised): 9 s on 4 vCPUs (AMD EPYC).", "Together these used 3.8 vCPU-hours."]}}